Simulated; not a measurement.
{"formula": "Ni3InN", "space_group": "Pm-3m", "property": "electron–phonon coupling and superconductivity", "method": {"name": "Harmonic phonons and their coupling to the electrons by linear response in r²SCAN, without spin–orbit coupling, and then the isotropic Eliashberg equations, with an assumed μ* of 0.13, the conventional value (arXiv:cond-mat/9604124), which we take at the phonons' root mean square energy", "program": "dft", "known_error": "In our tests on 39 superconductors it gave 0.3 to 5.5 times the measured transition temperature, and typically 1.3 times, on 20 its λ was typically 1.5 times the value inferred from experiment, and a few metals that hardly superconduct, or don't, got transitions of up to 12 K."}, "notes": ["The mesh of phonons stands for a supercell 12 Å wide. The electrons' smearing of 0.4 eV, with which the phonons were calculated, can hide a weak charge-density wave. For the sums over the Fermi surface, the phonons and their coupling were interpolated onto a much denser mesh.", "A transition temperature of zero means that none was found down to 0.1 K."], "caution": "Some of these results are doubtful; see the notes after them.", "structure": {"cell": {"a": 3.837}, "sites": [["Ni", "3c", 0, 0.5, 0.5], ["In", "1a", 0, 0, 0], ["N", "1b", 0.5, 0.5, 0.5]], "relaxed_in": "r²SCAN", "starting_structure": "a calculated one from the Materials Project"}, "values": {"electron_phonon_coupling_lambda": 0.25, "lambda_by_the_element_that_moves": {"Ni": 0.17, "In": 0.06, "N": 0.02}, "three_lowest_branches_share_of_lambda_percent": 27, "most_strongly_coupled_share_of_the_zone_that_gives_half_of_lambda_percent": 38, "superconducting_temperature_K": 0.0, "superconducting_temperature_at_other_mu_star_K": {"0.10": 0, "0.16": 0}, "superconducting_temperature_anisotropic_K": 0.0, "sommerfeld_coefficient_with_phonon_enhancement_mJ_per_K2_per_mol_of_formula_units": 4.3, "states_of_both_spins_at_fermi_level_per_eV_per_atom": 0.29, "plasma_energy_eV": 3.0, "root_mean_square_fermi_speed_1e6_m_per_s": 0.37, "coupling_weighted_logarithmic_mean_phonon_energy_meV": 18, "coupling_weighted_root_mean_square_phonon_energy_meV": 25, "lambda_times_mean_square_phonon_energy_meV2": 150, "phonon_energy_below_which_half_of_lambda_lies_meV": 15, "highest_phonon_energy_meV": 74}, "ground_state": {"method": "r²SCAN", "program": "dft", "energy_above_hull_meV_per_atom": 0, "magnetic_order": "none"}, "notes_on_the_results": {"notes": ["With an eighth of the points on the mesh for the Fermi surface, λ comes out within 1%. The full mesh's density of states is within 3% of the converged one. The phonons' own mesh wasn't refined. The phonons were calculated directly at none of the wavevectors that would double the primitive cell, so an instability there could be missed."]}, "run_times": {"this_property": ["r²SCAN single point, 2 runs (5 atoms): 7 s (256 k-points) and 12 s (1,458 k-points) on 4 vCPUs (AMD EPYC).", "r²SCAN relaxation (5 atoms, 686 k-points, 4 steps): 14 s on 4 vCPUs (AMD EPYC).", "r²SCAN DFPT electron–phonon coupling with its ground state, Boltzmann resistivity and Eliashberg equations (5 atoms, 9×9×9 k-mesh, 3×3×3 q-mesh, 26×26×26 fine k- and q-mesh): 22 min on 16 vCPUs (AMD EPYC).", "Together these used 5.8 vCPU-hours."]}}